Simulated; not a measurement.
{"formula": "MnPd12In3", "space_group": "P4/mmm", "property": "orbital make-up of the electronic states", "method": {"name": "r²SCAN, with Löwdin's projections of the states", "program": "our DFT code", "known_error": "In our tests on 61 crystals, our DFT code and VASP agreed within 0.05 eV on a centre and 1 point on a share nine times in ten, but another choice of orbitals often changes a share by 10 to 60% of itself, and typically moves a centre by 0.1 eV, or by 0.3 for an early metal's d and 0.7 for a metal's p."}, "notes": ["Our DFT code projects the states on free atoms' orbitals, made orthogonal by Löwdin's method, and our own script averages over energy, so counts and shares are approximate.", "A shell's centre is the mean energy of the middle 80% of its filled states, over all its element's atoms, and its marks are the means around their 10% and 90% points. Its count includes its share of the bonds, so a formally empty shell has one too.", "Energies are from the Fermi level, and states are counted down to −12 eV, or −17 for In 5s and In 5p. A shell may have gaps between its marks, so its centre is a mean and needn't be a level. Weight in a distant band can pull a mark far out, and the centre too.", "Densities of states are of both spins, and are converged to about 5%, except beside narrow peaks and in dips. Those at the Fermi level are averaged over about 0.1 eV, so beside a steep edge they take in its tail.", "The rest of the states lies in shells that aren't named, such as most elements' outer s, or in no orbital, as between the atoms. Most metals' empty p shells aren't projected on, so their neighbours' counts and shares take in part of that weight.", "These states are calculated without spin–orbit coupling, which would split In 5p.", "The remaining notes are on the crystal's structure and ground state.", "r²SCAN can give a metal moments that are too large, or that the real one lacks, and can choose the wrong order."], "caution": "The crystal's structure or ground state is in some doubt; see the notes after the results.", "structure": {"cell": {"a": 3.989, "c": 15.773}, "sites": [["Mn", "1a", 0, 0, 0], ["Pd", "1c", 0.5, 0.5, 0], ["Pd", "1d", 0.5, 0.5, 0.5], ["Pd", "2h", 0.5, 0.5, 0.2451], ["Pd", "4i", 0, 0.5, 0.1194], ["Pd", "4i", 0, 0.5, 0.3727], ["In", "1b", 0, 0, 0.5], ["In", "2g", 0, 0, 0.2469]], "relaxed_in": "r²SCAN", "starting_structure": "a calculated one from the Alexandria database"}, "values": {"filled_shells": {"Mn 3d": {"electrons_per_atom": 5.4, "centre_eV": -2.94, "lower_mark_eV": -4.6, "upper_mark_eV": -1.1}, "Pd 4d": {"electrons_per_atom": 9.4, "centre_eV": -2.54, "lower_mark_eV": -4.4, "upper_mark_eV": -0.8}, "In 5s": {"electrons_per_atom": 1.1, "centre_eV": -6.0, "lower_mark_eV": -7.8, "upper_mark_eV": -0.7}, "In 5p": {"electrons_per_atom": 1.9, "centre_eV": -3.64, "lower_mark_eV": -5.7, "upper_mark_eV": -1.2}}, "states_at_the_fermi_level_per_eV_per_atom": 0.67, "mean_states_per_eV_per_atom_in_ranges_from_the_fermi_level": {"−1.5 to 0 eV": 1.36, "−0.3 to 0 eV": 0.97, "0 to 0.3 eV": 0.5, "0 to 1.5 eV": 0.27}, "shares_at_the_fermi_level_percent": {"Pd 4d": 78, "In 5s": 4, "In 5p": 4, "Mn 3d": 2, "the rest": 12}, "states_at_the_fermi_level_per_eV_per_atom_of_its_element": {"Mn 3d": 0.21, "Pd 4d": 0.7, "In 5s": 0.16, "In 5p": 0.14}}, "ground_state": {"method": "r²SCAN", "program": "our DFT code", "energy_above_hull_meV_per_atom": 24, "magnetic_order": "antiferromagnetic", "kind_of_order_is_decided_in_this_method": false}, "notes_on_the_results": {"notes": ["Within 1.5 eV of the Fermi level the density of states, per eV and atom and averaged over about 0.1 eV, is highest (2.57) at the lower end of that range. Within 1.5 eV of the Fermi level it is lowest (0.17) at +0.80 eV.", "The remaining notes are on the crystal's structure and ground state.", "The magnetic order is undecided, since the lowest states are too close to rank with confidence."]}, "run_times": {"this_property": ["Our DFT code, r²SCAN single point with density of states (32 atoms, 243 k-points, 867-point k-mesh for the density of states, spin-polarised): 5.0 min on 16 vCPUs (Intel Xeon)."]}}